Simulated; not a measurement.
{"formula": "Mo5NiIr4", "space_group": "P4/mmm", "property": "optical response and colour of a metal", "method": {"name": "r²SCAN", "program": "dft", "known_error": "In our tests on 21 metals, its reflectance near 633 nm missed the measured one by 4 percentage points in the median, but by 19 to 28 in copper, TiN and AuAl₂, and in an earlier test by 38 in VN."}, "notes": ["The spectrum is that of independent particles, without local fields or spin–orbit coupling. The free electrons' damping isn't calculated, but taken as 0.1 eV. The transitions between bands are smeared by 0.1 eV, and their lifetimes, which would smooth peaks and dips, are left out.", "A reflectance is a flat surface's at normal incidence, and the colour is that of its mirror reflection in daylight. They and ε are means over polarisations. The film is free-standing and has that mean ε, and the sunlight is AM1.5G. The sphere is far smaller than the wavelength, and a value for a range is a mean over photon energy.", "These are the figures of the magnetic order that is given, and can change much with that order. The plasma energy and colour can be far off if the moments are false.", "The lowest plasmon is taken as the first energy at which ε₁ rises through zero with an ε₂ under 2, or under 5 if that zero is sharp."], "caution": "The crystal's structure or ground state is in some doubt; see the notes after the results.", "values": {"unscreened_plasma_energy_of_free_electrons_eV": 6.32, "least_unscreened_plasma_energy_over_polarisations_eV": 4.5, "polarisation_of_plasmon_and_onset": "across c", "lowest_plasmon_eV": null, "interband_onset_eV": null, "reflectance_percent": {"450 nm": 64, "550 nm": 61, "633 nm": 64, "650 nm": 65}, "permittivity_at_633_nm": {"ε1": -3.3, "ε2": 36}, "interband_ε2": {"0.5 eV": 66, "0.75 eV": 54, "1 eV": 49, "1.25 eV": 44, "1.5 eV": 45, "2 eV": 35, "3 eV": 27, "5 eV": 13}, "plasmonic_quality_−ε1/ε2_at_633_nm": 0.09, "colour_CIELAB": {"L*": 83, "a*": 1, "b*": -1, "C*": 2}, "sunlight_absorbed_by_an_opaque_piece_percent": 33, "daylight_through_a_10_nm_film_percent": 12, "width_of_hyperbolic_range_eV": 0.0, "absorption_of_a_small_sphere_in_water_um2_per_um3": {"400 to 700 nm": 8.2, "700 to 1350 nm": 3.1}, "mean_interband_ε2_from_800_to_2500_nm": 49}, "structure": {"cell": {"a": 2.735, "c": 19.29}, "sites": [["Mo", "1a", 0, 0, 0], ["Mo", "2g", 0, 0, 0.203], ["Mo", "2g", 0, 0, 0.4059], ["Ni", "1d", 0.5, 0.5, 0.5], ["Ir", "2h", 0.5, 0.5, 0.1016], ["Ir", "2h", 0.5, 0.5, 0.3047]], "relaxed_in": "r²SCAN", "starting_structure": "a calculated one from the Alexandria database"}, "ground_state": {"method": "r²SCAN", "program": "dft", "energy_above_hull_meV_per_atom": 55, "magnetic_order": "ferromagnetic", "kind_of_order_is_decided_in_this_method": false}, "notes_on_the_results": {"notes": ["The free electrons' plasma energy is 6.32 eV (7.1 across c and 4.5 along c). The plasmon is given for light polarised across c, where the crystal conducts best. That polarisation's ε₁ first rises through zero at 13.26 eV, but with an ε₂ of 2.0 that is too damped to count as a plasmon. With such a loss a zero counts only if its width is under a fifth of its energy, and this one's width is 8.05 eV. That polarisation has no plasmon up to 24 eV.", "For light polarised across c, the ε₂ of the transitions between bands is already over 1 at 0.3 eV, the lowest energy that is looked at, so no onset is given.", "At 633 nm, by axis, ε is −6.4 + 37i across c and 2.8 + 34i along c. Depending on the polarisation, it reflects 66% across c and 60% along c, a contrast of 6 points.", "The absorption of a small sphere of it in water has no strong, clear peak between 0.5 and 5 eV, but rises to 33 μm² per μm³ by 5 eV. The sphere's plasmon needs ε₁ near −3.5 and a small ε₂.", "From 1.73 eV to 2.54 eV, ε₁ is negative for one polarisation and positive for another, and that is the widest of several such stretches. But to count as hyperbolic it has to be larger in size than ε₂ in both, and no such range is 0.05 eV wide. Within that stretch it comes nearest at 2.43 eV, where ε is −3.5 + 35i across c and 3.4 + 34i along c.", "The remaining notes are on the crystal's structure and ground state.", "The magnetic order is undecided, since the lowest states are too close to rank with confidence. DFT often gives a metal weak moments that the real one lacks, so this one's may not be real."]}, "run_times": {"this_property": ["r²SCAN single point with independent-particle optics (10 atoms, 676 k-points, 338-point k-mesh for the optics, 176 bands, k·p interpolation between the k-points, spin-polarised): 59 s on 16 vCPUs (AMD EPYC)."]}}